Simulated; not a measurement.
{"formula": "Pb3Zn3PoO6(PO4)2", "space_group": "P321", "property": "spin–orbit splittings at the band edges", "method": {"name": "r²SCAN with spin–orbit coupling", "program": "dft", "known_error": "In our tests on 11 semiconductors with no atom heavier than tellurium, r²SCAN's split-off energies were typically 5% under the measured ones (in Carrier and Wei, arXiv:cond-mat/0403409), while its gaps are usually too narrow, and its spin splittings have had only one test against measurement (Sakano et al., arXiv:1205.3005)."}, "notes": ["The bands, and so the gap, were made self-consistent with spin–orbit coupling, with no atom moved.", "Coordinates of k are in the reciprocal axes of the conventional cell.", "The remaining notes are on the crystal's structure and ground state.", "Nearly all the compounds of Po from which the hull is built are copies of like elements' compounds, so a missing competing phase is likelier than usual."], "caution": "The crystal's structure or ground state is in some doubt; see the notes after the results.", "structure": {"cell": {"a": 8.452, "c": 5.233}, "sites": [["Pb", "3e", 0.4128, 0, 0], ["Zn", "3f", 0.7459, 0, 0.5], ["P", "2d", "1/3", "2/3", 0.447], ["Po", "1a", 0, 0, 0], ["O", "2d", "1/3", "2/3", 0.738], ["O", "6g", 0.0935, 0.2278, 0.7779], ["O", "6g", 0.1908, 0.7117, 0.3318]], "relaxed_in": "r²SCAN", "starting_structure": "a guess, made by putting other elements into another crystal's structure, with its cell estimated from like compounds, by learned potentials and a fit to DFT's volumes"}, "values": {"r²SCAN_gap_without_the_coupling_eV": 2.63, "r²SCAN_gap_with_the_coupling_eV": 2.59, "valence_top_at": "near k = (0, 0, 0.17)", "conduction_bottom_at": "near k = (0.33, 0.33, 0.02)", "valence_spin_splitting_meV": 28, "conduction_spin_splitting_meV": 1}, "ground_state": {"method": "r²SCAN", "program": "dft", "energy_above_hull_meV_per_atom": 5, "magnetic_order": "none"}, "notes_on_the_results": {"notes": ["Without the coupling, neither edge is a threefold level that lies clear of the other bands, so no split-off energy is given.", "Spins at the valence edge: the band's two branches lie 28 meV apart, with their spins along [0 0 1]. The edge is a valley away from the k-points at which time reversal makes them meet, so it has no linear coefficient. Of such points the band comes nearest to the edge at Γ, 50 meV lower, near which its branches part by 2αk, with α of 0.38 eV Å along [0 0 1] and next to nothing across it.", "Spins at the conduction edge: the band's two branches lie 1.3 meV apart. The edge is a valley away from the k-points at which time reversal makes them meet, so it has no linear coefficient.", "The remaining notes are on the crystal's structure and ground state.", "Spin–orbit coupling narrows the gap in r²SCAN little, if at all. In our tests on such compounds of Pb, Bi or Po, that gap was typically 20 to 30% narrower than HSE06's, which may itself be too wide."]}, "run_times": {"this_property": ["r²SCAN+SOC single point with band energies (23 atoms, 36 k-points, with a search for the band edges over many further k-points): 7.1 min on 16 vCPUs (Intel Xeon)."]}}